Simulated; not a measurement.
{"formula": "C5H8BrIN2OS", "space_group": "P-1", "property": "relaxed structure and formation energy", "method": {"name": "r²SCAN+rVV10", "program": "dft", "known_error": "On molecular and organic crystals with hydrogen in our tests, none with a Hubbard U, it put 14 formation energies 0.1 eV per atom below their measured enthalpies, and made volumes 5% too small, on average. Its competing phases and elements may have used any of our builds. Put on one zero, their energies agreed within 0.13 meV per atom in nine of ten, but about one magnetic run in fifty ended in another state."}, "notes": ["The values with spin–orbit coupling rest on a further run, with no atom moved. All the others leave it out.", "The hull is built from a list of measured and predicted phases of these elements, in the same method. Most of those were relaxed by a learned potential and then loosely by DFT, which in a few left the potential's cell as it was.", "The formation energy leaves out zero-point energy, which matters with so much hydrogen, and in our tests those of compounds rich in N–H bonds lay 0.06 to 0.19 eV per atom below their measured enthalpies.", "The cohesive energy is relative to free atoms, and not to free molecules.", "An organic compound can lie far above the hull and still keep, since its bonds change only over high barriers.", "The groups are judged by their atoms' distances, and leave out bonds to metals.", "A label such as C1 counts that element's sites, in the structure's order.", "Our list of phases has no other structure of this formula, so none was compared.", "In a crystal of molecules, the gap in r²SCAN+rVV10 was typically 35 to 45% narrower than by G₀W₀ in our tests."], "structure": {"cell": {"a": 7.684, "b": 8.584, "c": 9.356, "alpha": 61.73, "beta": 89.25, "gamma": 66.43}, "sites": [["C", "2i", 0.0584, 0.4547, 0.3038], ["C", "2i", 0.0754, 0.2108, 0.9614], ["C", "2i", 0.1028, 0.62, 0.1774], ["C", "2i", 0.2675, 0.5478, 0.0981], ["C", "2i", 0.357, 0.6846, 0.2199], ["H", "2i", 0.0094, 0.395, 0.2412], ["H", "2i", 0.0587, 0.4856, 0.6422], ["H", "2i", 0.0377, 0.0982, 0.0535], ["H", "2i", 0.1287, 0.2697, 0.022], ["H", "2i", 0.1129, 0.7678, 0.3136], ["H", "2i", 0.1897, 0.1452, 0.9086], ["H", "2i", 0.186, 0.3358, 0.4026], ["H", "2i", 0.468, 0.4249, 0.9208], ["O", "2i", 0.2731, 0.467, 0.0196], ["N", "2i", 0.1879, 0.6934, 0.257], ["N", "2i", 0.4076, 0.5965, 0.1268], ["S", "2i", 0.5009, 0.767, 0.2676], ["I", "2i", 0.3454, 0.8706, 0.474], ["Br", "2i", 0.2234, 0.9694, 0.7108]], "relaxed_in": "r²SCAN+rVV10", "before_relaxation": {"source": "a measured one from the Crystallography Open Database", "space_group": "P-1", "cell": {"a": 7.786, "b": 8.719, "c": 9.403, "alpha": 62.62, "beta": 89.52, "gamma": 66.88}, "sites": [["C", "2i", 0.0636, 0.4599, 0.3005], ["C", "2i", 0.072, 0.2182, 0.9578], ["C", "2i", 0.1035, 0.6232, 0.1758], ["C", "2i", 0.2671, 0.553, 0.096], ["C", "2i", 0.3549, 0.688, 0.2199], ["H", "2i", 0.024, 0.405, 0.2466], ["H", "2i", 0.036, 0.4917, 0.6493], ["H", "2i", 0.0414, 0.1173, 0.0333], ["H", "2i", 0.1127, 0.2691, 0.0152], ["H", "2i", 0.1314, 0.7465, 0.3126], ["H", "2i", 0.1729, 0.1678, 0.9096], ["H", "2i", 0.1775, 0.3632, 0.383], ["H", "2i", 0.4889, 0.4238, 0.9051], ["O", "2i", 0.2729, 0.473, 0.0194], ["N", "2i", 0.1867, 0.6995, 0.2527], ["N", "2i", 0.4055, 0.5998, 0.1284], ["S", "2i", 0.499, 0.7655, 0.2724], ["I", "2i", 0.3433, 0.8703, 0.4764], ["Br", "2i", 0.2185, 0.9756, 0.7059]]}}, "values": {"formation_energy_eV_per_atom": -0.264, "energy_above_hull_meV_per_atom": 192, "cohesive_energy_eV_per_atom": 4.25, "band_gap_eV": 2.69, "gap_is_direct": true, "least_direct_gap_eV": 2.69, "density_g_per_cm3": 2.4, "volume_Å3_per_atom": 12.79, "magnetic_order": "none", "formation_energy_with_spin_orbit_eV_per_atom": -0.264, "band_gap_with_spin_orbit_eV": 2.6, "least_direct_gap_with_spin_orbit_eV": 2.6, "covalent_groups_of_non_metals_per_formula_unit": {"C5H8BrIN2OS": 1}, "dimensions_of_bonding": 0, "is_polar": false, "nearest_neighbours_Å": {"H–N": 1.02, "C–H": 1.09, "C–O": 1.22, "C–N": 1.32, "C–S": 1.69, "S–I": 2.58, "H–Br": 2.59}, "neighbours": {"C1 and C2": "3 H at 1.09 Å and 1 C at 1.52 to 1.53 Å", "C3": "1 N at 1.47 Å and 3 C (2 at 1.52 and 1 at 1.53 Å)", "C4": "1 O at 1.22 Å, 1 N at 1.37 Å and 1 C at 1.52 Å", "C5": "2 N at 1.32 and 1.36 Å (109° apart) and 1 S at 1.69 Å", "H1, H2, H3, H4, H6 and H7": "1 C at 1.09 Å", "H5": "1 N at 1.02 Å, facing 1 Br at 2.59 Å (N–H···Br 143°)", "H8": "1 N at 1.04 Å, facing 1 O at 1.75 Å (N–H···O 172°)", "O": "1 C at 1.22 Å", "N1 and N2": "1 H at 1.02 to 1.04 Å and 2 C at 1.32 to 1.47 Å (C–N–C 111 to 112°)", "S": "1 C at 1.69 Å and 1 I at 2.58 Å (C–S–I 104°)", "I": "1 S at 2.58 Å and 1 Br at 2.76 Å (S–I–Br 173°)", "Br": "1 H at 2.59 Å (bonded to another atom) and 1 I at 2.76 Å"}, "lowest_mixture_of_other_formulas": [{"formula": "NH4Br", "space_group": "P-43m", "share_of_atoms": 0.316, "formation_energy_eV_per_atom": -0.6, "structure_is_from": "the Materials Project"}, {"formula": "NH4I", "space_group": "P4/nmm", "share_of_atoms": 0.316, "formation_energy_eV_per_atom": -0.499, "structure_is_from": "the Materials Project"}, {"formula": "C", "share_of_atoms": 0.237}, {"formula": "CO2", "space_group": "Pa-3", "share_of_atoms": 0.079, "formation_energy_eV_per_atom": -1.384, "structure_is_from": "the Materials Project"}, {"formula": "S", "share_of_atoms": 0.053}], "energy_above_that_mixture_meV_per_atom": 192}, "measured": ["Measured at 294 K: a = 7.786 Å, b = 8.719 Å, c = 9.403 Å, α = 62.62°, β = 89.52° and γ = 66.88° (Lippolis et al., CrystEngComm, 2017; COD 7228661). The relaxed volume is 4.6% smaller. In the measured cell, the relaxed fractional coordinates put every atom but H within 0.07 Å of its measured place, and every H within 0.22 Å. A measured place of H is often rough, above all where it was found with X-rays, which hardly see H and put it too near the atom that it is bonded to.", "Measured: volume 13.41 Å³/atom (294 K, diffraction)."], "notes_on_the_results": {"notes": ["DFT reaches this structure both by itself and after a learned potential has taken the relaxation's first steps. No distortion of lower symmetry was looked for, except any that an order of spins or orbitals brings, so the crystal may be unstable against one.", "The strongest bonds, judged by their lengths, form separate C₅H₈ON₂SIBr groups, and the shortest contact between those is H–O at 1.75 Å. Between atoms other than H it is O–N at 2.78 Å.", "The formation energy is relative to graphite, H₂ molecules, O₂ molecules, N₂ molecules, orthorhombic S₈, solid I₂ and solid Br₂.", "The relaxed crystal is itself among the listed phases, and the Materials Project or the COD lists a sample in its space group.", "No moments survive from a start with parallel spins.", "The band gap is direct, at the zone-boundary point k = (0, 0.5, 0.5). Here k is in the reciprocal axes of the conventional cell."]}, "run_times": {"relaxation_and_ground_state": ["The learned potential PET-MAD, first guess at the structure, which DFT may not use (38 atoms): 29 s on 4 vCPUs (AMD EPYC).", "r²SCAN+rVV10 single point, 3 runs (38 atoms): from 7 s (18 k-points) to 18 s (3×3×3 k-mesh, spin-polarised) on 16 vCPUs (Intel Xeon), summing to 41 s.", "r²SCAN+rVV10 relaxation, 4 runs (38 atoms): from 19 s (18 k-points, 8 steps) to 55 s (80 k-points, 2 steps) on 16 vCPUs, summing to 2.4 min.", "r²SCAN+rVV10 single point with band energies, 2 runs (38 atoms, 3×3×3 k-mesh): 21 s (bands at 38 k-points) and 32 s (bands at 109 k-points) on 16 vCPUs (Intel Xeon).", "r²SCAN+rVV10+SOC single point with band energies (38 atoms, 18 k-points, bands at 15 k-points): 29 s on 16 vCPUs (Intel Xeon).", "Together these used 73 vCPU-minutes."]}}